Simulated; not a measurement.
{"formula": "La2CoRh", "space_group": "Amm2", "property": "plasma frequency and Fermi velocity", "method": {"name": "r²SCAN", "program": "The DFT code and BoltzTraP2 26.3.1", "known_error": "In our tests on 28 metals, its plasma frequencies missed the measured ones by 13% in the median and were mostly too high, most of all in the magnets Fe and FeSn, at 1.7 and 2.6 times the measured."}, "notes": ["BoltzTraP2 interpolated the bands from 188 irreducible k-points. The sums over the Fermi surface are at 300 K, without spin–orbit coupling. The plasma frequency is Drude's, unscreened. All electrons are taken to have one mean free path λ, which isn't calculated. Correlations that make electrons heavier are left out.", "These are the figures of the magnetic order that is given, and can change much with that order.", "The remaining notes are on the crystal's structure and ground state.", "r²SCAN puts the magnetic metals Cr, Fe and Co too low in energy beside many of their compounds, so one that has been made can seem unstable, most of all where that element is among its competing phases.", "r²SCAN can give a metal moments that are too large, or that the real one lacks, and can choose the wrong order."], "structure": {"cell": {"a": 4.048, "b": 4.042, "c": 11.799}, "sites": [["La", "2a", 0, 0, 0], ["La", "2b", 0.5, 0, 0.2733], ["Co", "2a", 0, 0, 0.7018], ["Rh", "2b", 0.5, 0, 0.5569]], "relaxed_in": "r²SCAN", "starting_structure": "a calculated one from the Alexandria database"}, "values": {"plasma_frequency_eV": 2.11, "rms_fermi_velocity_1e5_m_per_s": 2.6, "resistivity_times_mean_free_path_1e-16_ohm_m2": 32.5, "lowest_plasma_frequency_eV": 1.77, "highest_plasma_frequency_eV": 2.38, "resistivity_times_mean_free_path_along_best_axis_1e-16_ohm_m2": 28.0, "resistivity_times_mean_free_path_along_worst_axis_1e-16_ohm_m2": 44.4}, "ground_state": {"method": "r²SCAN", "program": "dft", "energy_above_hull_meV_per_atom": 133, "magnetic_order": "antiferromagnetic"}, "notes_on_the_results": {"notes": ["The plasma frequency is 2.38 eV along b, 2.14 along a and 1.77 along c, with a root mean square of 2.11. On their own k-mesh, these sums have 0.61 states per eV and atom at the Fermi level.", "The resistivity times λ is 28.0 × 10⁻¹⁶ Ω m² along b, 29.4 along a and 44.4 along c, with a harmonic mean of 32.5."]}, "run_times": {"this_property": ["r²SCAN single point with band energies, 3 runs (8 atoms, 1,152 k-points, spin-polarised): from 73 s (bands at 76 k-points) to 2.3 min (bands at 320 k-points) on 16 vCPUs (AMD EPYC), summing to 5.0 min.", "BoltzTraP2, band interpolation and Boltzmann transport, 2 runs (8 atoms): 3 s (8 bands, 76 irreducible k-points) and 3 s (10 bands, 188 irreducible k-points) on 4 vCPUs (Intel Xeon).", "Together these used 80 vCPU-minutes."]}}